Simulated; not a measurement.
{"formula": "Y8Pt", "space_group": "P-62m", "property": "Bader charges", "method": {"name": "r²SCAN, with Bader's analysis of the density", "program": "our DFT code", "known_error": "In our tests on over 100 crystals, our DFT code's and VASP's mean charges of an element differed by 0.01 e in the median, and by about 0.3 e at most, in perchlorates, where our DFT code's match a calculation with all the electrons."}, "notes": ["Sites are numbered by element in the order of the structure's list, and are given only where an element's atoms differ by 0.05 e or more.", "A Bader charge is not an oxidation state: in a salt it's usually smaller, and in an alloy it also counts how the atoms share the space.", "Our own script averages the atoms' charges, and gives any maximum of the density on a bond between two like atoms of a non-metal or metalloid to those atoms.", "Electrons between the atoms, as in an electride, count as an atom's unless the density has a maximum there.", "The values leave out spin–orbit coupling."], "caution": "The crystal's structure or ground state is in some doubt; see the notes after the results.", "structure": {"cell": {"a": 9.21, "c": 3.731}, "sites": [["Y", "2c", "1/3", "2/3", 0], ["Y", "3f", 0.2405, 0, 0], ["Y", "3g", 0.6087, 0, 0.5], ["Pt", "1b", 0, 0, 0.5]], "relaxed_in": "r²SCAN", "starting_structure": "a calculated one from the Open Quantum Materials Database"}, "values": {"mean_charges_e": {"Y": 0.33, "Pt": -2.61}, "charges_of_unlike_sites_e": {"Y1": -0.81, "Y2": 1.18, "Y3": 0.23}, "mean_basin_volumes_Å3": {"Y": 29.6, "Pt": 37.3}}, "ground_state": {"method": "r²SCAN", "program": "our DFT code", "energy_above_hull_meV_per_atom": 37, "magnetic_order": "ferromagnetic", "kind_of_order_is_decided_in_this_method": false}, "notes_on_the_results": {"notes": ["The remaining notes are on the crystal's structure and ground state.", "The magnetic order is undecided, since the lowest states are too close to rank with confidence. DFT often gives a metal weak moments that the real one lacks, so this one's may not be real.", "Spin–orbit coupling takes the ground state's density of states at the Fermi level from 0.95 to 1.16 per eV per atom. So large a change may come from a sharp peak, and is then unreliable."]}, "run_times": {"this_property": ["Our DFT code, r²SCAN single point with Bader charges (9 atoms, 468 k-points, spin-polarised): 63 s on 16 vCPUs (AMD EPYC)."]}}